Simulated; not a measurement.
{"title": "Dissociative adsorption, on bare Nb(110): SiH₄ dissociates at its bond to H", "sort": "dissociative adsorption", "process": "Steps of this sort occur in chemical vapour and atomic layer deposition. These molecules and this surface are one of many combinations that were calculated for comparison, and need not be a working process.", "equation": "SiH₄ → SiH₃* + H*", "notation": "A star marks what is bound to the surface.", "surface": "bare Nb(110)", "molecules": ["SiH₄, silane"], "series": [{"series": "on several surfaces: SiH₄ dissociates at its bond to H", "what_changes": "the surface", "here": "bare Nb(110)"}], "method": {"slab": "The slab was cut from the bulk crystal, with 4 atomic layers. The lowest 2 are held at the bulk's places. The cell has r²SCAN+rVV10's own lattice constants. For this record DFT relaxed all but the 32 held atoms of the slab's 64 (Nb₆₄), in a periodic cell of 11.41 by 11.41 Å at 109° (1.23 nm²) that is 25 Å high.", "dft": "Plane-wave PAW DFT in our DFT code, with a cutoff of 510 eV (around which the plane waves fade out), a 3×3 mesh of k-points centred on Γ, Gaussian smearing of 0.2 eV and a dipole correction. Each gas is one molecule in a box, at the same cutoff. Structures were converged on r²SCAN+rVV10's own forces, to 0.03 eV/Å unless a doubt says otherwise, by our optimiser, in which a learned potential only chooses the next point. Each energy is then a single point with a search for lower electronic states, magnetic ones included. The values in rev-vdW-DF2 and RPBE are such single points on r²SCAN+rVV10's structures, and not those methods' own minima or saddles. RPBE has no dispersion term, so can put a state that dispersion binds, as it does a large adsorbed molecule, far too high.", "search": "Paths were searched with the potential PET-MAD (PET-MAD-S 1.6, learned from r²SCAN without spin), with D3(BJ) added. From 8 choices of reacting atoms it relaxed 160 poses with the bonds half made, tried to climb from 32 of them to saddles, and drove the bonds from 20 other starts, and found 15 paths, repeats included. The choices were of these sorts: over one Nb atom; with the molecule's Si brought to a Nb atom bonded to ten Nb, and its H to a Nb atom bonded to ten Nb; with only the ligand brought to a Nb atom bonded to ten Nb. A second learned potential made 103 further searches for saddles and relaxed 200 poses of the adsorbed gas. One of the lowest paths was then tried in DFT. A lower path, or another reaction altogether, may exist. Any barrier between the gas and the path's start wasn't searched for in DFT.", "zero_point_terms": "They are harmonic, from the vibrations of 6 atoms at and around the reacting bonds, with all the others held. Each is for r²SCAN+rVV10's own states, and needn't suit a method whose value is between others."}, "known_errors": ["This sort of step missed our check against measurements. Against 10 barriers from the gas to the dissociation of H₂, CH₄ and NH₃ on elemental metals, derived from experiments, r²SCAN+rVV10 was off by 0.34 eV on average (55% of their mean size), and too low in 9. Of 24 differences over 0.3 eV between those cases, r²SCAN+rVV10 had the right sign in 24, and was off by 0.26 eV (35%) on average. Most of the references are for a rigid face, where ours relaxes. That of H₂ on Ru is on the way in from the gas, where ours is a later saddle. No precursor was checked.", "In 97 random steps of this kind, searched with one potential, a second search with twice the tries found a path more than 0.1 eV lower, or one with no barrier, in 16, where barriers averaged 0.9 eV. Three slower ones hadn't ended, and neither search can find a mechanism that wasn't among its routes.", "On our structures, mostly of non-metals, VASP's single points repeated 133 of r²SCAN+rVV10's barriers to 0.008 eV on average (1% of their mean size), and 159 reaction energies to 0.012 eV (1%). A finer k-mesh moved such values by under 0.01 eV on average (under 1%), and by 0.17 eV at most.", "Energies are electronic ones, extrapolated to no smearing, with no zero-point, thermal or entropy terms and no spin–orbit coupling. They hold for this slab and coverage, and the slab's size wasn't varied for this case."], "doubts": ["Some of these results are doubtful; see the notes after them."], "reacting_bonds": {"site_and_mechanism": "with only the ligand brought to a Nb atom bonded to ten Nb", "bonds_to_break": ["Si65–H66"], "pairs_that_the_search_drew_together": ["H66–Nb52"]}, "outcome": "No barrier was found along this path. DFT followed it downhill to the reacted state. It starts 0.15 eV below the reactants apart, with the gas's nearest atom 3.3 Å from one of the surface's.", "values": [{"quantity": "barrier from the path's start to its end", "definition": "No saddle was found, in r²SCAN+rVV10. The other methods didn't test that.", "eV": {"r²SCAN+rVV10": 0.0}}, {"quantity": "reaction energy", "definition": "The energy of the path's end less that of the reactants apart. It's negative where the step releases energy. The product is the minimum in which this path ends, and may not be the lowest.", "eV": {"r²SCAN+rVV10": -2.78, "rev-vdW-DF2": -2.41, "RPBE": -1.79}, "agreement": "The slab's 2 methods with dispersion agree on the sign, and span 0.37 eV, or 13% of r²SCAN+rVV10's value. RPBE, without dispersion, has the same sign as r²SCAN+rVV10.", "zero_point_term_to_add_eV": {"r²SCAN+rVV10": -0.02}}, {"quantity": "reaction energy to the lowest product found", "definition": "The same equation's energy, to the lowest product of a separate search over sites and conformers, which a learned potential proposed and DFT relaxed. No path to that product was calculated. This case's series take this value. Its route or site, before it relaxed: with the molecule's Si brought to a Nb atom bonded to ten Nb, and its H to a Nb atom bonded to ten Nb. In it Si65 is bonded to H69, H68, H66, Nb63, Nb64 and Nb52; H67 is bonded to Nb52, Nb49 and Nb53.", "eV": {"r²SCAN+rVV10": -3.01, "rev-vdW-DF2": -2.63, "RPBE": -2.02}, "agreement": "The slab's 2 methods with dispersion agree on the sign, and span 0.38 eV, or 13% of r²SCAN+rVV10's value. RPBE, without dispersion, has the same sign as r²SCAN+rVV10."}], "states": {"about": "All of these are r²SCAN+rVV10's, unless a key names another method. An atom's number is its place in the cell, and a bonded neighbour is any atom within about 1.3 times the sum of the covalent radii, which at a saddle can be a mere contact. Energies count from the surface before the step, with any arriving gas far away. Stiff vibrations are the harmonic ones above 1300 cm⁻¹, of the atoms around the reacting bonds alone. Where a molecule has no bound empty level, its LUMO is a state of its box. A d band's centre is taken from 10 eV below the Fermi level to 5 eV above. The dipole is the whole cell's, and is positive where its positive end is on top.", "in_order": [{"state": "the surface before the step", "is": "a minimum", "bonded_neighbours_Å": {"Nb52": "10 Nb at 2.78 to 3.29"}, "bader_charges_e": {"Nb52": -0.11}, "work_function_eV": 4.67, "d_band_centres_from_the_fermi_level_eV": {"Nb52": 0.74}, "dipole_e_Å": 0.04}, {"state": "the arriving gas", "is": "a molecule of SiH₄", "lengths_Å": {"Si65–H66": 1.48}, "stiff_vibrations_per_cm": [2237, 2242, 2242, 2244], "bonded_neighbours_Å": {"Si65": "H66 1.48, H68 1.48, H67 1.48, H69 1.48", "H66": "Si65 1.48"}, "bader_charges_e": {"Si65": 2.77, "H66": -0.69}, "homo_lumo_gap_eV": {"r²SCAN+rVV10": 8.81}}, {"state": "the path's start", "is": "no minimum, but the point from which DFT's free relaxation began, as the potential's search placed it", "energy_eV": -0.15, "lengths_Å": {"Si65–H66": 1.49, "H66–Nb52": 3.34}}, {"state": "the path's end", "is": "a minimum", "energy_eV": -2.78, "lengths_Å": {"Si65–H66": 2.46, "H66–Nb52": 2.01}, "stiff_vibrations_per_cm": [1347, 1503, 2193], "bonded_neighbours_Å": {"Nb52": "H66 2.01, Si65 2.70, 10 Nb at 2.79 to 3.36", "Si65": "H67 1.49, H68 1.61, H69 1.65, Nb53 2.56, Nb56 2.66, Nb52 2.70", "H66": "Nb51 2.00, Nb52 2.01, Nb56 2.06"}, "bader_charges_e": {"Nb52": 0.28, "Si65": 1.29, "H66": -0.57, "sum over the atoms from the gas": -1.27}, "work_function_eV": 4.57, "dipole_e_Å": 0.1, "other_bonds_since_the_reactants": "Nb51–H66, Nb52–Si65, Nb53–Si65, Nb53–H68, Nb56–Si65, Nb56–H66 and Nb56–H69 formed"}]}, "structures": {"about": "Positions in Å of the reacting groups and the atoms that hold them, with the vacuum along +z. The slab is periodic in its plane, so two bonded atoms may be printed a cell apart. The minima and saddles are r²SCAN+rVV10's.", "the path's start": "Nb51 5.71 -0.01 12.90; Nb52 4.75 2.69 12.92; Nb53 6.65 5.38 12.90; Nb56 7.61 2.69 12.90; Si65 4.38 2.65 17.47; H66 4.81 2.02 16.19; H67 3.84 1.61 18.37; H68 3.34 3.66 17.18; H69 5.55 3.30 18.11", "the path's end": "Nb51 5.72 -0.05 12.88; Nb52 4.71 2.71 12.96; Nb53 6.59 5.50 12.91; Nb56 7.67 2.55 13.07; Si65 6.22 3.89 14.86; H66 6.07 1.61 13.95; H67 5.83 3.73 16.28; H68 6.82 5.38 14.88; H69 7.63 3.04 14.96"}, "notes_on_the_results": {"doubts": ["Off the path, the search met a minimum at -2.49 eV in r²SCAN+rVV10, in which bonds have already changed (Nb51–Si65, Nb51–H69, Nb52–Si65, Nb55–H69, Nb56–Si65 and Nb56–H69 formed, and Si65–H69 parted). So there may be an easier way, and no value counts from it."]}, "run_times": ["search for the step's paths with the learned potential PET-MAD and D3(BJ) (69 atoms): 793 s on 16 vCPUs (AMD EPYC).", "first guesses at the step's saddles with the learned potential PET-MAD and D3(BJ) (69 atoms): 317 s on 16 vCPUs (Intel Xeon).", "searches for saddles and their ends with a learned potential, and not DFT, 2 runs (69 atoms): 21 s each on one shared H100.", "relaxations with a learned potential, and not DFT, 2 runs (69 atoms): 32 to 41 s each on one shared H100.", "checks of the proposed structures with the learned potential PET-MAD and D3(BJ), 2 runs (69 atoms): 25 to 91 s each on 8 vCPUs (AMD EPYC, Intel Xeon).", "r²SCAN+rVV10 relaxation in our DFT code, with the learned potential PET-MAD choosing the steps, 7 runs (64 to 69 atoms): 123 to 708 s each on 16 vCPUs (AMD EPYC, Intel Xeon).", "r²SCAN+rVV10 single point in our DFT code, with a search for lower electronic states, 9 runs (64 to 69 atoms): 727 to 1,307 s each on 16 vCPUs (AMD EPYC, AMD EPYC 9755, Intel Xeon 6975P-C).", "r²SCAN+rVV10 relaxation of a molecule in our DFT code, with the learned potential PET-MAD choosing the steps (5 atoms): 16 s on 8 vCPUs (AMD EPYC).", "r²SCAN+rVV10 single point of a molecule in our DFT code, with a search for lower electronic states (5 atoms): 19 s on 8 vCPUs (AMD EPYC).", "r²SCAN+rVV10 search for saddles and their ends in our DFT code, with the learned potential PET-MAD choosing the steps (69 atoms): 1,931 s on 16 vCPUs (Intel Xeon).", "search for the lowest product with the learned potential PET-MAD and D3(BJ) (69 atoms): 164 s on 16 vCPUs (Intel Xeon).", "rev-vdW-DF2 single point in our DFT code, with a search for lower electronic states, 2 runs (64 to 69 atoms): 332 to 586 s each on 16 vCPUs (AMD EPYC, Intel Xeon).", "RPBE single point in our DFT code, with a search for lower electronic states, 2 runs (64 to 69 atoms): 268 to 292 s each on 16 vCPUs (AMD EPYC).", "rev-vdW-DF2 single point of a molecule in our DFT code, with a search for lower electronic states (5 atoms): 16 s on 8 vCPUs (AMD EPYC).", "RPBE single point of a molecule in our DFT code, with a search for lower electronic states (5 atoms): 9 s on 8 vCPUs (AMD EPYC).", "rev-vdW-DF2 single points on 2 structures in our DFT code, with a search for lower electronic states (69 atoms): 589 s on 16 vCPUs (AMD EPYC).", "RPBE single points on 2 structures in our DFT code, with a search for lower electronic states (69 atoms): 666 s on 16 vCPUs (AMD EPYC).", "r²SCAN+rVV10 force constants by finite differences in our DFT code, 3 runs (64 to 69 atoms): 237 to 1,035 s each on 16 vCPUs (AMD EPYC).", "r²SCAN+rVV10 force constants by finite differences in our DFT code (5 atoms): 67 s on 8 vCPUs (AMD EPYC)."]}